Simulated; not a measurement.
{"formula": "MoFe3", "space_group": "P4/mmm", "property": "orbital make-up of the electronic states", "method": {"name": "r²SCAN, with Löwdin's projections of the states", "program": "our DFT code", "known_error": "In our tests on 61 crystals, our DFT code and VASP agreed within 0.05 eV on a centre and 1 point on a share nine times in ten, but another choice of orbitals often changes a share by 10 to 60% of itself, and typically moves a centre by 0.1 eV, or by 0.3 for an early metal's d and 0.7 for a metal's p."}, "notes": ["Our DFT code projects the states on free atoms' orbitals, made orthogonal by Löwdin's method, and our own script averages over energy, so counts and shares are approximate.", "A shell's centre is the mean energy of the middle 80% of its filled states, over all its element's atoms, and its marks are the means around their 10% and 90% points. Its count includes its share of the bonds, so a formally empty shell has one too.", "Energies are from the Fermi level, and states are counted down to −12 eV, or −17 for Mo 4d. A shell may have gaps between its marks, so its centre is a mean and needn't be a level. Weight in a distant band can pull a mark far out, and the centre too.", "Densities of states are of both spins, and are converged to about 5%, except beside narrow peaks and in dips. Those at the Fermi level are averaged over about 0.1 eV, so beside a steep edge they take in its tail.", "The rest of the states lies in shells that aren't named, such as most elements' outer s, or in no orbital, as between the atoms. Most metals' empty p shells aren't projected on, so their neighbours' counts and shares take in part of that weight.", "The remaining notes are on the crystal's structure and ground state.", "r²SCAN puts the magnetic metals Cr, Fe and Co too low in energy beside many of their compounds, so one that has been made can seem unstable, most of all where that element is among its competing phases.", "r²SCAN can give a metal moments that are too large, or that the real one lacks, and can choose the wrong order."], "structure": {"cell": {"a": 2.902, "c": 5.988}, "sites": [["Mo", "1a", 0, 0, 0], ["Fe", "1b", 0, 0, 0.5], ["Fe", "2h", 0.5, 0.5, 0.2661]], "relaxed_in": "r²SCAN", "starting_structure": "a calculated one from the Alexandria database"}, "values": {"filled_shells": {"Mo 4d": {"electrons_per_atom": 5.4, "centre_eV": -2.6, "lower_mark_eV": -4.7, "upper_mark_eV": -0.6}, "Fe 3d": {"electrons_per_atom": 6.7, "centre_eV": -2.48, "lower_mark_eV": -4.5, "upper_mark_eV": -0.8}}, "states_at_the_fermi_level_per_eV_per_atom": 0.56, "mean_states_per_eV_per_atom_in_ranges_from_the_fermi_level": {"−1.5 to 0 eV": 1.28, "−0.3 to 0 eV": 0.76, "0 to 0.3 eV": 0.51, "0 to 1.5 eV": 0.67}, "shares_at_the_fermi_level_percent": {"Fe 3d": 52, "Mo 4d": 32, "the rest": 16}, "states_at_the_fermi_level_per_eV_per_atom_of_its_element": {"Mo 4d": 0.71, "Fe 3d": 0.39}}, "ground_state": {"method": "r²SCAN", "program": "our DFT code", "energy_above_hull_meV_per_atom": 99, "magnetic_order": "ferromagnetic"}, "notes_on_the_results": {"notes": ["Within 1.5 eV of the Fermi level the density of states, per eV and atom and averaged over about 0.1 eV, is highest (2.01) at the lower end of that range. Within 1.5 eV of the Fermi level it is lowest (0.50) at +0.15 eV."]}, "run_times": {"this_property": ["Our DFT code, r²SCAN single point with density of states (4 atoms, 864 k-points, 5,819-point k-mesh for the density of states, spin-polarised): 83 s on 4 vCPUs (Intel Xeon)."]}}